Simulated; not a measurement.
{"material": "amorphous Hf₀.₉Zr₀.₁O₂ on Si", "family": "amorphous insulators on silicon, germanium and other cubic channels", "design": {"channel": "Si", "host": "Hf", "guest": "Zr", "share": 0.1, "nitrogen": 0}, "what": "one cell of amorphous Hf₀.₉Zr₀.₁O₂", "formula": "Hf30Zr3O66", "method": "Quenched from the melt with the learned potential PET-MAD, which also gave the vibrations, and relaxed with its cell in r²SCAN (our DFT code). The gap with vibrations is from one snapshot, so its difference from the gap at rest is noisy. A gap is at Γ. It passes over one filled level for every 20 anions, and up to as many empty ones that are spread over fewer than ten atoms. The optical permittivity is from r²SCAN in VASP.", "check_against_measurements": {"summary": "This method failed its check, against internal photoemission from one group on 12 channels and photoemission from seven groups on silicon. Between channels, a change in the insulator's conduction edge over the channel's valence edge was 0.68 eV off (root mean square), where 0.5 was allowed and predicting no change gives 0.70. A change of insulator was 0.69 eV off for electrons, against 0.64, and 0.87 for holes, against 0.92. Without silica, both were about twice as far off as predicting no change. Against internal photoemission, the conduction edges of insulators other than silica lay 0.5 eV too low on silicon, on average, and 0.5 eV too high on germanium. Barriers for holes were 0.7 eV too high on average, and Al₂O₃'s and HfO₂'s on silicon 0.9 to 2.3 eV too high. Nine of the alloy channels weren't compared, SiGe among them. The channel's gap, which the barrier for electrons subtracts, is unchecked, as are the density, the permittivity and the bonds.", "properties": {}}, "caveats": ["By our own rule, a cell is partly crystallised if its cations' strongest Bragg peak is over half a perfect crystal's. Glassy ones have 0.15 to 0.4 of it, and some lie between.", "The hybrid's gaps of these glasses can miss those of real films by about 2 eV either way. Silica's is 9.9 eV against a measured 8.9 (Afanas'ev and Stesmans, 2000)."], "quench_ps": 13.8, "partly_crystallised": false, "density_g_cm3": 8.339, "optical_permittivity_zz": 3.982, "gap_ev": {"r2scan": 4.533, "hse06": 5.611, "dielectric_dependent_pbe0": 6.381, "dielectric_dependent_pbe0_with_vibrations": 6.204}, "cations": {"Hf": {"anions_around": 6.167, "median_bond_angstrom": 2.105}, "Zr": {"anions_around": 7.0, "median_bond_angstrom": 2.169}}, "largest_force_left_ev_angstrom": 0.026, "structure_from_learned_potential": {"lattice_angstrom": [[10.992, 0.0, 0.0], [0.0, 10.992, 0.0], [0.0, 0.0, 10.992]], "sites_fractional": [["O", 0.2066, 0.7015, 0.3886], ["Hf", 0.4472, 0.3799, 0.8611], ["Hf", 0.5396, 0.945, 0.5401], ["O", 0.9986, 0.6578, 0.6195], ["O", 0.0437, 0.1296, 0.8907], ["O", 0.185, 0.3234, 0.9209], ["O", 0.5948, 0.3368, 0.9865], ["Hf", 0.5385, 0.8453, 0.1839], ["O", 0.1129, 0.9096, 0.7941], ["O", 0.9092, 0.9136, 0.9936], ["Hf", 0.0975, 0.7995, 0.4885], ["O", 0.3916, 0.3026, 0.6946], ["O", 0.9261, 0.7005, 0.9192], ["O", 0.1769, 0.4291, 0.1668], ["O", 0.5227, 0.6633, 0.2386], ["Hf", 0.5585, 0.2779, 0.3791], ["O", 0.6141, 0.4264, 0.2902], ["O", 0.3637, 0.5368, 0.7344], ["Hf", 0.7785, 0.1295, 0.5679], ["O", 0.713, 0.6911, 0.8273], ["O", 0.1706, 0.1843, 0.5368], ["Hf", 0.7092, 0.4072, 0.6518], ["O", 0.9762, 0.207, 0.2506], ["O", 0.4307, 0.7796, 0.7965], ["Hf", 0.537, 0.1813, 0.0877], ["O", 0.5709, 0.4019, 0.5321], ["O", 0.0535, 0.5005, 0.8028], ["O", 0.7324, 0.9616, 0.5237], ["Hf", 0.0638, 0.0965, 0.3903], ["O", 0.411, 0.2081, 0.9411], ["Hf", 0.7607, 0.4066, 0.9975], ["Zr", 0.5485, 0.6627, 0.7165], ["O", 0.9492, 0.1727, 0.5219], ["O", 0.7107, 0.2365, 0.692], ["O", 0.8055, 0.3403, 0.1619], ["O", 0.8708, 0.056, 0.7309], ["O", 0.6054, 0.1461, 0.2578], ["Hf", 0.7717, 0.8625, 0.3658], ["O", 0.3443, 0.4848, 0.366], ["O", 0.739, 0.5807, 0.0638], ["O", 0.2446, 0.0925, 0.7335], ["Hf", 0.2724, 0.3198, 0.29], ["Hf", 0.2983, 0.9049, 0.7261], ["O", 0.0659, 0.9679, 0.55], ["O", 0.2176, 0.7593, 0.6361], ["Hf", 0.2282, 0.9463, 0.2032], ["Hf", 0.3783, 0.6611, 0.3633], ["O", 0.3611, 0.4817, 0.9782], ["Hf", 0.1887, 0.5999, 0.7193], ["Zr", 0.0516, 0.0834, 0.6918], ["O", 0.0969, 0.3615, 0.3705], ["Hf", 0.7929, 0.1619, 0.239], ["O", 0.4274, 0.2742, 0.2071], ["O", 0.8904, 0.4263, 0.5533], ["Hf", 0.3553, 0.1533, 0.5896], ["O", 0.3482, 0.9617, 0.5461], ["O", 0.7268, 0.1139, 0.0707], ["O", 0.7523, 0.5943, 0.6251], ["O", 0.5361, 0.1315, 0.5174], ["O", 0.7312, 0.8104, 0.183], ["Hf", 0.1856, 0.492, 0.9947], ["Hf", 0.0576, 0.3476, 0.5471], ["O", 0.8837, 0.5243, 0.3064], ["Hf", 0.7573, 0.779, 0.9857], ["O", 0.7413, 0.2333, 0.4149], ["Hf", 0.8825, 0.6099, 0.7674], ["O", 0.3733, 0.2839, 0.4526], ["Hf", 0.0013, 0.3232, 0.8743], ["Hf", 0.8672, 0.6011, 0.4764], ["O", 0.4429, 0.627, 0.5302], ["Hf", 0.2402, 0.1324, 0.9247], ["Hf", 0.5084, 0.9231, 0.8974], ["Hf", 0.6876, 0.5758, 0.2431], ["O", 0.583, 0.8933, 0.3603], ["O", 0.1474, 0.8288, 0.0992], ["O", 0.9861, 0.4367, 0.0322], ["O", 0.1947, 0.4655, 0.5859], ["Hf", 0.0684, 0.8178, 0.9434], ["O", 0.4956, 0.0001, 0.0761], ["O", 0.5852, 0.4722, 0.7733], ["Hf", 0.8373, 0.0638, 0.9168], ["O", 0.6964, 0.943, 0.8948], ["O", 0.7206, 0.6749, 0.3957], ["O", 0.5667, 0.7829, 0.0096], ["O", 0.0323, 0.2711, 0.7085], ["Hf", 0.3876, 0.449, 0.5593], ["O", 0.3255, 0.9598, 0.9063], ["O", 0.9278, 0.7705, 0.4238], ["O", 0.8654, 0.0123, 0.3186], ["O", 0.8267, 0.4449, 0.8189], ["O", 0.5939, 0.7929, 0.6127], ["O", 0.2207, 0.1392, 0.3067], ["O", 0.8451, 0.2497, 0.9312], ["Zr", 0.9833, 0.3927, 0.218], ["O", 0.2107, 0.0803, 0.0861], ["O", 0.179, 0.6633, 0.9021], ["O", 0.109, 0.926, 0.3355], ["O", 0.4824, 0.0013, 0.7246], ["O", 0.3677, 0.8389, 0.2527]]}, "structure_after_r2scan": {"lattice_angstrom": [[10.84, 0.2, 0.035], [0.2, 11.117, 0.375], [0.035, 0.375, 11.062]], "sites_fractional": [["O", 0.2066, 0.7342, 0.3827], ["Hf", 0.4479, 0.378, 0.8611], ["Hf", 0.543, 0.9526, 0.5132], ["O", 0.0042, 0.6601, 0.6248], ["O", 0.0384, 0.1188, 0.8959], ["O", 0.1722, 0.3022, 0.9491], ["O", 0.5915, 0.336, 0.986], ["Hf", 0.5366, 0.8451, 0.1731], ["O", 0.1106, 0.9064, 0.7965], ["O", 0.9056, 0.9041, 0.9907], ["Hf", 0.0962, 0.812, 0.4982], ["O", 0.3986, 0.3072, 0.7], ["O", 0.9246, 0.6964, 0.9136], ["O", 0.1651, 0.4375, 0.1692], ["O", 0.5221, 0.6643, 0.2398], ["Hf", 0.5656, 0.2843, 0.3771], ["O", 0.6196, 0.4344, 0.2911], ["O", 0.368, 0.539, 0.7294], ["Hf", 0.7763, 0.1263, 0.5689], ["O", 0.7108, 0.6972, 0.8195], ["O", 0.1822, 0.1957, 0.5473], ["Hf", 0.7167, 0.4093, 0.6529], ["O", 0.9751, 0.203, 0.2658], ["O", 0.4344, 0.7868, 0.7895], ["Hf", 0.5338, 0.1809, 0.0911], ["O", 0.5813, 0.4035, 0.5305], ["O", 0.0677, 0.4884, 0.813], ["O", 0.7412, 0.9662, 0.5], ["Hf", 0.0919, 0.1178, 0.3993], ["O", 0.4029, 0.2041, 0.9476], ["Hf", 0.7595, 0.4066, 0.9974], ["Zr", 0.5498, 0.6695, 0.7093], ["O", 0.9533, 0.1616, 0.5285], ["O", 0.7196, 0.2387, 0.6904], ["O", 0.8015, 0.3368, 0.1627], ["O", 0.8685, 0.0481, 0.7347], ["O", 0.6035, 0.1473, 0.264], ["Hf", 0.7728, 0.8604, 0.3536], ["O", 0.3409, 0.5008, 0.3719], ["O", 0.7366, 0.5785, 0.057], ["O", 0.2424, 0.0976, 0.7472], ["Hf", 0.2812, 0.3399, 0.2933], ["Hf", 0.2927, 0.9075, 0.723], ["O", 0.1032, 0.9729, 0.5659], ["O", 0.2248, 0.7613, 0.6354], ["Hf", 0.1926, 0.8914, 0.209], ["Hf", 0.3825, 0.6701, 0.3635], ["O", 0.3456, 0.4688, 0.9684], ["Hf", 0.1902, 0.5998, 0.7187], ["Zr", 0.0506, 0.0838, 0.6973], ["O", 0.0932, 0.3601, 0.376], ["Hf", 0.7918, 0.1564, 0.2359], ["O", 0.4354, 0.2941, 0.2092], ["O", 0.8947, 0.4296, 0.553], ["Hf", 0.3705, 0.1578, 0.6093], ["O", 0.3566, 0.9767, 0.5457], ["O", 0.7176, 0.1166, 0.069], ["O", 0.7547, 0.5999, 0.6217], ["O", 0.5539, 0.1351, 0.527], ["O", 0.7285, 0.7934, 0.1741], ["Hf", 0.1685, 0.4843, 0.9903], ["Hf", 0.0699, 0.3532, 0.5543], ["O", 0.8831, 0.5251, 0.3038], ["Hf", 0.7549, 0.7762, 0.9808], ["O", 0.7496, 0.2272, 0.4082], ["Hf", 0.8776, 0.6142, 0.7654], ["O", 0.3842, 0.2934, 0.4595], ["Hf", 0.9999, 0.3138, 0.8779], ["Hf", 0.8709, 0.6035, 0.4717], ["O", 0.4519, 0.6316, 0.5278], ["Hf", 0.2337, 0.1163, 0.9407], ["Hf", 0.503, 0.9295, 0.8932], ["Hf", 0.6943, 0.5812, 0.2385], ["O", 0.5789, 0.8941, 0.3467], ["O", 0.1206, 0.7755, 0.1113], ["O", 0.9734, 0.4276, 0.0312], ["O", 0.1975, 0.4718, 0.5863], ["Hf", 0.0648, 0.8052, 0.9435], ["O", 0.4974, 0.0025, 0.0693], ["O", 0.5886, 0.4744, 0.7698], ["Hf", 0.833, 0.0623, 0.9187], ["O", 0.6932, 0.9471, 0.8951], ["O", 0.7224, 0.6745, 0.3908], ["O", 0.5622, 0.7829, 0.005], ["O", 0.0244, 0.27, 0.7115], ["Hf", 0.398, 0.4529, 0.5602], ["O", 0.317, 0.9461, 0.9103], ["O", 0.93, 0.7734, 0.4257], ["O", 0.8518, 0.9896, 0.2642], ["O", 0.8315, 0.4477, 0.8179], ["O", 0.5925, 0.8065, 0.6046], ["O", 0.2356, 0.1695, 0.3069], ["O", 0.84, 0.2475, 0.9335], ["Zr", 0.9776, 0.3876, 0.2223], ["O", 0.193, 0.0333, 0.0969], ["O", 0.1762, 0.6592, 0.8942], ["O", 0.0947, 0.947, 0.3475], ["O", 0.4712, 0.02, 0.7289], ["O", 0.3643, 0.835, 0.2401]]}, "run_times": ["r²SCAN and HSE06 on the channel's crystal in our DFT code (8 atoms): 26 s on 16 vCPUs (Intel Xeon).", "melt, quench and vibrations of the glass with PET-MAD, 6 runs (99 atoms): 1,699 to 2,197 s each on 4 vCPUs (AMD EPYC).", "r²SCAN relaxation of the glass in our DFT code, 6 runs (99 atoms): 256 to 1,039 s each on 16 vCPUs (AMD EPYC, Intel Xeon).", "levels of the glass in our DFT code, once with HSE06 and twice with dielectric-dependent PBE0, 6 runs (99 atoms): 452 to 1,726 s each on 16 vCPUs (AMD EPYC, Intel Xeon).", "melt and quench of the insulator on the channel with PET-MAD, 10 runs (215 atoms): 509 to 4,588 s each on 16 vCPUs (AMD EPYC, Intel Xeon).", "r²SCAN relaxation of the stack in our DFT code, 10 runs (215 atoms): 148 to 418 s each on 16 vCPUs (AMD EPYC, Intel Xeon)."]}